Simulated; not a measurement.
{"step": "NH3* + O* → NH2* + OH*", "face": "β-Mo₂N(001)", "about": "Part of a network of reactions for the thermal atomic layer deposition of Mo2N on itself. The slab was cut from the crystal at rev-vdW-DF2's lattice (a = 4.244, c = 7.987 Å), and is 10.3 Å thick, with its lowest 67% of atoms held and Mo and N outermost. In rev-vdW-DF2 it had the lowest surface energy of 12 endings with the film's own formula, of 8 low-index faces that aren't polar, each in its smallest cell. In rev-vdW-DF2's tests of this slab with Cl, CO and an adatom, a finer k-mesh than the energies' moved an energy of adsorption by up to 0.03 eV (1.3%), a wider cell (where the site was the same) by 0.01 eV (0.4%), and more held layers by 0.01 eV (0.6%), where the percentages are of those energies' mean size. In rev-vdW-DF2 3.5% of the bulk crystal's phonon modes are imaginary, down to 125i cm⁻¹, so it may distort, though this slab didn't. By that functional's static energies this ending would take up more N wherever the film is stable, so a lone fragment here binds to a face that would probably be partly covered. Vibrations are taken on a rigid slab, so by the reduced mass the stretch of a bond to one of its N, other than H's, can be a quarter or more too low. The film is taken to be this form of the crystal, though it may grow in another, or be amorphous.", "method": "Plane-wave PAW DFT in our DFT code. rev-vdW-DF2 made the structures and vibrations, from starts that learned potentials proposed, and r²SCAN+rVV10, optB88-vdW and RPBE are single points on those structures. optB88-vdW is close kin to rev-vdW-DF2, so their agreement shows little, and RPBE has no dispersion, so it binds large fragments too weakly. A star marks what is adsorbed. Each fragment is alone in its cell on a clean face, where a film that grows is crowded and rough. Energies are electronic, with no zero-point energy unless they say so. The slab is Mo72N36, with its lowest 72 atoms held, in a cell of 1.08 nm² by 25 Å, with a dipole correction. Its k-mesh is 2×2 shifted for structures and 3×3 shifted for energies, which are extrapolated from a Gaussian smearing of 0.2 eV. Each energy had a search for lower electronic states. rev-vdW-DF2's also tested for a magnet, and the other methods have spin only where it found one. Wavenumbers are with the slab held still, so by the reduced mass the stretch of a bond to one of its atoms is too low, by up to about half where that atom is much the lighter. Reactants and products are each at their lowest found, and apart, from runs that aren't among those timed here. Atoms count as bonded within 1.22 times the sum of their covalent radii plus 0.1 Å, and hollows of different stacking aren't told apart.", "search": "The learned potential PET-MAD began 18 scans and 40 guesses with the bonds half made, and refined the lowest, which it also tried at 24 other places. Another learned potential climbed from 32 copies of the lowest tops. DFT tried 2 of the lowest paths, and a lower one may exist. Moves between sites and conformers are taken to be faster than the step. One calculator jumped between all these structures, which is the likely cause of any warning on its trajectory's energy.", "known_errors": ["Against 15 barriers of small molecules on Ru, Rh, Ir and NiAl, derived from measurements (three are those of functionals that match molecular beams, one of them RPBE), the mean absolute error was 0.41 eV (46% of the mean size) in rev-vdW-DF2, 0.50 (55%) in r²SCAN+rVV10, 0.35 (39%) in optB88-vdW and 0.16 (18%) in RPBE. On average rev-vdW-DF2 put the 7 from the gas 0.56 eV (77%) too low, the 5 splittings on the surface 0.29 eV (31%) too low and the 3 recombinations 0.28 eV (22%) too high. In rev-vdW-DF2, 29 differences between them of over 0.2 eV (0.87 on average) were 58% off, and 86% had the right sign. So rev-vdW-DF2 missed our pass mark (0.2 eV and 25%, with differences under 50% off and 85% right in sign). RPBE met it. Trends between faces are barely tested. No measured case had a halogen, a precursor or a large ligand, or was on Mo or a silicide.", "A random 162 steps were searched again on PET-MAD alone, about three times as hard and from another seed. In rev-vdW-DF2 its top was over 0.1 eV lower (about 14% of a typical barrier) in 24, and that much higher in 11. Only 10 of the lower ones were converged saddles that lead to the products, and those were at most 0.5 eV lower.", "As a test of the program alone, VASP made r²SCAN+rVV10 single points on the same structures for 1099 steps of smaller fragments without spin. Its barriers differed from our DFT code's by a mean 0.004 eV (0.6% of their mean size), and by at most 0.03."], "outcome": "The top is a saddle that was converged on DFT's forces, with a negative curvature along its mode. DFT relaxations from its two sides gave the structures before and after it. Those could stop at 0.05 eV/Å, so either may be a shelf and no true minimum.", "top_above_the_reactants_eV": {"rev-vdW-DF2": 0.2, "r²SCAN+rVV10": 0.15, "optB88-vdW": 0.22, "RPBE": 0.22, "range": "0.07 eV, 35% of their mean size (0.07 eV without RPBE)"}, "reaction_energy_eV": {"rev-vdW-DF2": 0.11, "r²SCAN+rVV10": 0.04, "optB88-vdW": 0.12, "RPBE": 0.17, "range": "0.13 eV, 118% of their mean size (0.08 eV without RPBE)", "signs": "agree"}, "rates": {"about": "By transition-state theory, at kT/h over the highest in free energy of the top and the two sides, with no tunnelling, diffusion or count of equivalent paths. Where two fragments meet, a constant is per site, and is to be multiplied by both coverages. The adsorbate's atoms vibrate harmonically on a rigid slab, with imaginary modes and those under 50 cm⁻¹ raised to that, which understates the entropy of what is loosely bound.", "°C": [200, 300, 400], "forward": {"rev-vdW-DF2_zero_point_change_to_the_top_eV": -0.12, "rev-vdW-DF2_prefactor_over_the_top_at_300_°C_per_s": "3.7e+11", "log10_rate_constant_per_s": {"rev-vdW-DF2": [10.8, 10.9, 11.0], "r²SCAN+rVV10": [11.4, 11.4, 11.4], "optB88-vdW": [10.6, 10.8, 10.9], "RPBE": [10.4, 10.7, 10.8], "range": [1.0, 0.7, 0.6], "range_without_RPBE": [0.8, 0.6, 0.5]}}, "backward": {"rev-vdW-DF2_zero_point_change_to_the_top_eV": -0.1, "rev-vdW-DF2_prefactor_over_the_top_at_300_°C_per_s": "5.0e+12", "log10_rate_constant_per_s": {"rev-vdW-DF2": [12.8, 12.8, 12.8], "r²SCAN+rVV10": [12.7, 12.7, 12.7], "optB88-vdW": [12.8, 12.8, 12.8], "RPBE": [13.0, 13.1, 13.0], "range": [0.3, 0.4, 0.3], "range_without_RPBE": [0.1, 0.1, 0.1]}}}, "in_rev-vdW-DF2": {"apart": {"NH3*": "N to 1 Mo", "O*": "O to 3 Mo", "NH2*": "N to 2 Mo", "OH*": "O to 2 Mo"}, "along_the_path": {"before": {"eV_against_the_top_on_the_structures_mesh": -0.3, "parting_N1–H4_Å": 1.04, "forming_H4–O5_Å": 1.86, "bonded": "N to 1 Mo; O to 2 Mo"}, "top": {"eV_against_the_top_on_the_structures_mesh": 0.0, "parting_N1–H4_Å": 1.38, "forming_H4–O5_Å": 1.16, "bonded": "N to 1 Mo; O to 2 Mo"}, "after": {"eV_against_the_top_on_the_structures_mesh": -0.08, "parting_N1–H4_Å": 1.9, "forming_H4–O5_Å": 1.0, "bonded": "N to 1 Mo; O to 2 Mo"}}, "at_the_top": {"bonds_to_the_slab_Å": {"N1–Mo(s)": [2.12], "O5–Mo(s)": [2.08, 2.08]}, "own_bonds_Å": {"N1–H2": 1.02, "N1–H3": 1.02, "H4–O5": 1.16}, "bader_charge_e": -1.03, "bader_charges_e": {"N1": -1.16, "H2": 0.34, "H3": 0.35, "H4": 0.55, "O5": -1.11}, "work_function_eV": {"clean": 4.15, "with_it": 4.02}, "d_band_centre_of_the_bonded_atoms_when_clean_eV": -0.32, "largest_move_of_a_slab_atom_Å": 0.18, "wavenumbers_cm-1": "836i 169 214 259 429 476 535 667 708 747 1305 1467 1510 3367 3453", "structure_Å": "N1 0.00 0.00 1.87; H2 -0.74 -0.51 2.36; H3 0.26 0.80 2.45; H4 1.16 -0.72 1.66; O5 2.17 -1.08 1.24; Mo(s) -0.31 0.36 -0.20; Mo(s) 2.70 0.24 -0.27; Mo(s) 2.60 -2.53 -0.19"}}, "doubts": ["Some of these results are doubtful; see the notes after them."], "notes_on_the_results": {"doubts": ["NH3* had the program's warning on its electronic state: density in vacuum.", "The minimum just before the top, with the reactants side by side, lies 0.11 eV below them apart, so the barrier from there is that much higher."]}, "run_times": ["a search for a fragment's poses with the learned potential PET-MAD (112 atoms): 133 s on 16 vCPUs (AMD EPYC).", "a search for a step's saddles with the learned potential PET-MAD (113 atoms): 1,995 s on 16 vCPUs (AMD EPYC).", "rev-vdW-DF2 search for a saddle and its ends in our DFT code, with the learned potential PET-MAD choosing the steps (113 atoms): 1,031 s on 16 vCPUs (Intel Xeon).", "rev-vdW-DF2 relaxation of a slab in our DFT code (108 atoms): 56 s on 16 vCPUs (AMD EPYC).", "rev-vdW-DF2 single point on a slab in our DFT code, with a search for lower electronic states, 3 runs (108 to 113 atoms): 35 to 483 s each on 16 vCPUs (AMD EPYC, Intel Xeon).", "r²SCAN+rVV10 single point on a slab in our DFT code, with a search for lower electronic states, 2 runs (108 to 113 atoms): 332 to 642 s each on 16 vCPUs (Intel Xeon).", "optB88-vdW single point on a slab in our DFT code, with a search for lower electronic states, 2 runs (108 to 113 atoms): 247 to 272 s each on 16 vCPUs (Intel Xeon).", "RPBE single point on a slab in our DFT code, with a search for lower electronic states, 2 runs (108 to 113 atoms): 123 to 180 s each on 16 vCPUs (Intel Xeon).", "searches for saddles and their ends with a learned potential, and not DFT (113 atoms): 25 s on one shared H100.", "rev-vdW-DF2 force constants of an adsorbate by finite differences in our DFT code (113 atoms): 1,932 s on 16 vCPUs (Intel Xeon)."]}